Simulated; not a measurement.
{"formula": "ZnP4", "space_group": "P4_12_12", "property": "point defect", "of": {"defect": "Si on P's site", "site": ["P", "8b", 0.0748, 0.6813, 0.799]}, "method": {"name": "DD-RSH-CAM supercell at one k-point, with the atoms held where r²SCAN left them after a search in PBEsol, and corrected for its size", "program": "VASP 6.6.1, with our DFT code for the band gap and the permittivities, and pydefect 0.10.1 for the correction", "known_error": "Four deep acceptors' levels were 0.4 to 1.2 eV deeper than measured."}, "notes": ["Charges from +1 to −1 were calculated, in a supercell of 80 atoms whose images lie 10.0 Å apart. There, at one mean-value k-point, away from Γ, VASP relaxed nine defect structures with PBEsol, and then, with r²SCAN, the best at each charge that the defect held. A relaxation stops, often at its first step in the second functional, once it is predicted to gain under 4 meV more in the first or 8 meV in the second, and that gain is counted. One that runs out of steps may have up to 50 meV left. The size correction (after Kumagai and Oba) uses a static permittivity of 18 to 76 by axis. Of two sites it is on the one that is lowest at a charge of −1, by 0.58 eV in PBEsol. Its other charges were started only there, and on another site its levels may differ.", "Only the nearest neighbours are listed, so longer bonds may be left out.", "A shallow level's depth isn't the hybrid's own, since the model takes its mass and permittivity from the study in r²SCAN.", "The remaining notes are on the crystal's structure and ground state.", "The gap in r²SCAN is typically 20 to 30% too narrow, by our tests."], "caution": "Some of these results are doubtful; see the notes after them.", "values": {"host_band_gap_eV": 1.5, "stable_charges": [0, -1], "transition_levels": [{"charges": "0/-1", "above_valence_band_eV": 0.01, "below_conduction_band_eV": 1.49, "kind": "shallow acceptor"}]}, "structure": {"cell": {"a": 5.021, "c": 14.531}, "sites": [["Zn", "4a", 0.1969, 0.1969, 0], ["P", "8b", 0.0122, 0.8988, 0.1251], ["P", "8b", 0.0748, 0.6813, 0.799]], "relaxed_in": "r²SCAN", "starting_structure": "a calculated one from the Materials Project"}, "ground_state": {"method": "r²SCAN", "program": "our DFT code", "energy_above_hull_meV_per_atom": 49, "magnetic_order": "none"}, "notes_on_the_results": {"notes": ["VASP then ran DD-RSH-CAM on two of the defect's structures and on the perfect cell, with the atoms held. Those are the states that were stable in r²SCAN or might become so, and the hybrid hasn't tested any other charge. The valence-band top is the perfect cell's highest level, moved by r²SCAN's step from its k-point to the true top, and the gap of 1.5 eV is DD-RSH-CAM's by our DFT code. DD-RSH-CAM's share of exact exchange falls from 100% at short range to 8% at long range, which is the inverse of the crystal's electronic permittivity, and is half way between at 0.4 Å.", "As the Fermi level rises through the gap, the defect's charge goes from 0 to −1. (0/−1) is shallow: no deeper state of its hole was found, and a hydrogen-like model with a calculated band mass of 2 free-electron masses binds it by roughly 0.012 eV. No positive state was found to be stable in the gap.", "Counting from the valence-band top, the study from r²SCAN's energies, in HSE06's gap of 1.6 eV, has (0/−1) shallow, about 0.012 eV from the valence-band top by a hydrogen-like model.", "At a charge of −1, it has 3 P at 2.23 to 2.28 Å and 1 Zn at 2.43 Å, where P had 3 P at 2.18 to 2.24 Å.", "In DD-RSH-CAM some of the charge is in a band at a charge of 0, so that state is left out.", "These further numbers aren't settled. A state at a charge of 0 isn't counted, since some of the charge is in a band. If it is counted, then by DD-RSH-CAM's own states, at 0 and −1, (0/−1) lies 0.06 eV above the valence-band top. The energy of so spread a hole depends on the cell. At its one k-point, the perfect crystal's highest filled level lies 0.09 eV below the valence-band top, and the hole gains up to 0.13 eV by exchange with itself."]}, "run_times": {"this_property": ["Our DFT code, r²SCAN DFPT permittivity and Born charges with their ground state (20 atoms, 72 k-points, further k-points of its own for the field's response): 30 s on 16 vCPUs (AMD EPYC).", "Our DFT code, RPA@r²SCAN dielectric matrix at one q-point with its ground state (20 atoms, 4 k-points, 1,528 empty bands, 150 eV screening cutoff): 70 s on 16 vCPUs (AMD EPYC).", "Our DFT code, DD-RSH-CAM single point (20 atoms, 50 k-points): 2.0 min on 16 vCPUs (AMD EPYC).", "Our DFT code, DD-RSH-CAM's screened stand-in single point with band energies (20 atoms, 50 k-points, bands at 4 k-points): 3.5 min on 16 vCPUs (AMD EPYC).", "Our DFT code, r²SCAN single point (20 atoms, 32 k-points): 12 s on 4 vCPUs (AMD EPYC).", "Our DFT code, HSE06 single point with band energies (20 atoms, 50 k-points, bands at 4 k-points): 4.1 min on 16 vCPUs (AMD EPYC).", "Our DFT code, r²SCAN single point with band energies (20 atoms, 50 k-points, bands at 4 k-points): 13 s on 4 vCPUs (AMD EPYC).", "Our DFT code, r²SCAN DFPT Γ-point phonons, permittivity and Born charges with their ground state (20 atoms, 72 k-points, further k-points of its own for the field's response): 92 s on 16 vCPUs (AMD EPYC).", "Our DFT code, r²SCAN DFPT Γ-point phonons with their ground state (20 atoms, 256 k-points): 2.6 min on 16 vCPUs (AMD EPYC).", "pydefect, finite-size charge corrections, 9 runs: 2 to 4 s each on 4 vCPUs, summing to 27 s.", "Its runs, timed or not, include those on the perfect crystal, and the semilocal search for the defect's structures."]}}